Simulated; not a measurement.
{"material": "amorphous La₀.₆Ga₀.₄O₁.₅ on monolayer WS₂", "family": "amorphous insulators on monolayer channels", "design": {"channel": "WS2", "host": "La", "guest": "Ga", "share": 0.4, "nitrogen": 0}, "what": "one cell of amorphous La₀.₆Ga₀.₄O₁.₅", "formula": "Ga16La24O60", "method": "Quenched from the melt with the learned potential PET-MAD, which also gave the vibrations, and relaxed with its cell in r²SCAN (our DFT code). The gap with vibrations is from one snapshot, so its difference from the gap at rest is noisy. A gap is at Γ. It passes over one filled level for every 20 anions, and up to as many empty ones that are spread over fewer than ten atoms. The optical permittivity is from r²SCAN in VASP.", "check_against_measurements": {"summary": "This method failed its check, against 20 barriers for holes by photoemission on MoS₂ and WS₂ of one or more layers. A change of insulator was 1.31 eV off (root mean square), where 0.5 was allowed and predicting no change gives 1.28. The values were 1.0 eV off, and the worst, one each of TiO₂ and ZnO, 2.5 eV. Three changes of channel on silica were 0.95 eV off, against 0.57. Six conduction edges by internal photoemission were from 0.4 eV too low to 1.4 eV too high. These figures are from before hydrogen was tethered to the anions in the melt. The channel's gap, which the barrier for electrons subtracts, is unchecked, as are the density, the permittivity and the bonds.", "properties": {}}, "caveats": ["By our own rule, a cell is partly crystallised if its cations' strongest Bragg peak is over half a perfect crystal's. Glassy ones have 0.15 to 0.4 of it, and some lie between.", "The hybrid's gaps of these glasses can miss those of real films by about 2 eV either way. Silica's is 9.9 eV against a measured 8.9 (Afanas'ev and Stesmans, 2000)."], "quench_ps": 13.8, "partly_crystallised": false, "density_g_cm3": 5.483, "optical_permittivity_zz": 3.67, "gap_ev": {"r2scan": 3.684, "hse06": 4.696, "dielectric_dependent_pbe0": 5.63, "dielectric_dependent_pbe0_with_vibrations": 5.494}, "cations": {"Ga": {"anions_around": 4.0, "median_bond_angstrom": 1.851}, "La": {"anions_around": 6.167, "median_bond_angstrom": 2.458}}, "largest_force_left_ev_angstrom": 0.369, "structure_from_learned_potential": {"lattice_angstrom": [[11.614, 0.0, 0.0], [0.0, 11.614, 0.0], [0.0, 0.0, 11.614]], "sites_fractional": [["O", 0.2845, 0.6513, 0.3969], ["Ga", 0.4505, 0.8129, 0.097], ["La", 0.078, 0.6857, 0.6881], ["O", 0.6492, 0.5067, 0.9167], ["Ga", 0.2507, 0.2015, 0.3892], ["O", 0.2148, 0.0961, 0.2695], ["La", 0.6265, 0.0787, 0.1028], ["Ga", 0.3646, 0.9901, 0.3106], ["O", 0.0534, 0.9522, 0.9805], ["La", 0.213, 0.2731, 0.1224], ["La", 0.9865, 0.5457, 0.1334], ["O", 0.2146, 0.1633, 0.9393], ["O", 0.1125, 0.5125, 0.8153], ["O", 0.9291, 0.6956, 0.2676], ["O", 0.6946, 0.8509, 0.7354], ["La", 0.869, 0.286, 0.2872], ["O", 0.1582, 0.754, 0.8673], ["O", 0.2588, 0.3458, 0.3238], ["La", 0.227, 0.9544, 0.8575], ["O", 0.9916, 0.4337, 0.3157], ["O", 0.1629, 0.6042, 0.2063], ["Ga", 0.0529, 0.0768, 0.2795], ["O", 0.8805, 0.9325, 0.5604], ["O", 0.5289, 0.9725, 0.3083], ["O", 0.4493, 0.6374, 0.0439], ["O", 0.1011, 0.0787, 0.7215], ["O", 0.0104, 0.1809, 0.1686], ["O", 0.331, 0.8726, 0.1924], ["O", 0.0825, 0.4049, 0.5899], ["La", 0.3587, 0.5727, 0.2237], ["La", 0.6702, 0.5794, 0.198], ["La", 0.5788, 0.4636, 0.7225], ["O", 0.4404, 0.1764, 0.1025], ["O", 0.7393, 0.8523, 0.3255], ["O", 0.5753, 0.8183, 0.5052], ["O", 0.7241, 0.6226, 0.6822], ["La", 0.8566, 0.8463, 0.1513], ["O", 0.2038, 0.8431, 0.6562], ["Ga", 0.6141, 0.7302, 0.6393], ["La", 0.3365, 0.6543, 0.8648], ["O", 0.8775, 0.4871, 0.9256], ["O", 0.6098, 0.1123, 0.5715], ["O", 0.5179, 0.7279, 0.2391], ["La", 0.5356, 0.9251, 0.8408], ["Ga", 0.4942, 0.48, 0.0062], ["O", 0.5719, 0.8996, 0.0419], ["La", 0.4999, 0.2866, 0.2609], ["La", 0.3614, 0.7459, 0.548], ["Ga", 0.6786, 0.2565, 0.5764], ["O", 0.598, 0.3915, 0.0923], ["La", 0.7802, 0.6658, 0.883], ["La", 0.9495, 0.1255, 0.9778], ["O", 0.2662, 0.3037, 0.7388], ["Ga", 0.5803, 0.8264, 0.3434], ["O", 0.681, 0.1811, 0.2783], ["O", 0.7209, 0.5807, 0.396], ["La", 0.1135, 0.9805, 0.5397], ["La", 0.1358, 0.5018, 0.4191], ["O", 0.7315, 0.7068, 0.07], ["O", 0.2785, 0.9107, 0.4264], ["O", 0.8125, 0.4317, 0.1498], ["O", 0.4796, 0.743, 0.7372], ["La", 0.7178, 0.0381, 0.428], ["Ga", 0.724, 0.1835, 0.8249], ["O", 0.006, 0.1468, 0.4155], ["O", 0.2123, 0.1606, 0.5345], ["Ga", 0.5889, 0.5138, 0.4518], ["O", 0.0124, 0.2785, 0.8118], ["La", 0.4128, 0.1643, 0.6069], ["Ga", 0.8342, 0.9266, 0.7125], ["La", 0.4212, 0.2376, 0.9026], ["Ga", 0.1964, 0.4405, 0.6984], ["Ga", 0.1559, 0.2069, 0.7983], ["Ga", 0.0214, 0.8124, 0.9211], ["O", 0.5977, 0.1158, 0.8946], ["O", 0.5845, 0.3669, 0.5159], ["O", 0.9505, 0.7144, 0.0144], ["O", 0.4239, 0.4642, 0.8641], ["Ga", 0.7472, 0.402, 0.0023], ["O", 0.5183, 0.5964, 0.5647], ["O", 0.0128, 0.9267, 0.2924], ["La", 0.1578, 0.7856, 0.2909], ["O", 0.5145, 0.4825, 0.3144], ["O", 0.5115, 0.278, 0.7313], ["O", 0.9305, 0.8133, 0.786], ["O", 0.2608, 0.582, 0.6568], ["Ga", 0.0142, 0.4162, 0.8927], ["O", 0.8072, 0.2327, 0.4853], ["O", 0.75, 0.2953, 0.7131], ["O", 0.3652, 0.4102, 0.0958], ["O", 0.385, 0.0566, 0.7776], ["La", 0.9679, 0.2372, 0.605], ["O", 0.0505, 0.6926, 0.4888], ["O", 0.4021, 0.144, 0.3853], ["La", 0.8545, 0.7235, 0.4439], ["O", 0.8334, 0.0691, 0.7879], ["O", 0.0746, 0.3801, 0.0341], ["O", 0.8178, 0.0283, 0.0832], ["O", 0.7792, 0.2519, 0.9615], ["O", 0.3737, 0.8403, 0.9433]]}, "structure_after_r2scan": {"lattice_angstrom": [[12.608, -0.092, 0.315], [-0.092, 11.045, 0.175], [0.315, 0.175, 11.775]], "sites_fractional": [["O", 0.2637, 0.6667, 0.3734], ["Ga", 0.4134, 0.8008, 0.0428], ["La", 0.0665, 0.7144, 0.6664], ["O", 0.6859, 0.5089, 0.9557], ["Ga", 0.3075, 0.242, 0.3596], ["O", 0.188, 0.1472, 0.3046], ["La", 0.6527, 0.9882, 0.0753], ["Ga", 0.4018, 0.9971, 0.2659], ["O", 0.0672, 0.9662, 0.9574], ["La", 0.1764, 0.3055, 0.1496], ["La", 0.974, 0.5459, 0.1333], ["O", 0.2165, 0.1646, 0.9362], ["O", 0.0969, 0.5261, 0.7788], ["O", 0.858, 0.6438, 0.2735], ["O", 0.7104, 0.8389, 0.7941], ["La", 0.8564, 0.2981, 0.3168], ["O", 0.1452, 0.7583, 0.8489], ["O", 0.2598, 0.3916, 0.3144], ["La", 0.2271, 0.9644, 0.8312], ["O", 0.0239, 0.4054, 0.2768], ["O", 0.1, 0.6473, 0.2232], ["Ga", 0.0493, 0.0852, 0.307], ["O", 0.8288, 0.8891, 0.57], ["O", 0.5461, 0.97, 0.2737], ["O", 0.3657, 0.6505, 0.1035], ["O", 0.139, 0.1114, 0.6985], ["O", 0.9876, 0.1701, 0.1928], ["O", 0.3534, 0.9191, 0.1373], ["O", 0.0832, 0.3783, 0.5666], ["La", 0.4021, 0.5443, 0.3021], ["La", 0.6817, 0.588, 0.1961], ["La", 0.6001, 0.4707, 0.7858], ["O", 0.5467, 0.1635, 0.0805], ["O", 0.7371, 0.8473, 0.3454], ["O", 0.5571, 0.8389, 0.4997], ["O", 0.6772, 0.6189, 0.6281], ["La", 0.886, 0.8454, 0.1956], ["O", 0.208, 0.8633, 0.6231], ["Ga", 0.5601, 0.6967, 0.5883], ["La", 0.3079, 0.6394, 0.8217], ["O", 0.895, 0.4988, 0.9258], ["O", 0.607, 0.1148, 0.6049], ["O", 0.5393, 0.6958, 0.2795], ["La", 0.5324, 0.914, 0.7988], ["Ga", 0.428, 0.506, 0.0435], ["O", 0.5455, 0.8486, 0.9908], ["La", 0.5715, 0.2614, 0.237], ["La", 0.3433, 0.7626, 0.5197], ["Ga", 0.6901, 0.2549, 0.6118], ["O", 0.5244, 0.4658, 0.1537], ["La", 0.7839, 0.7036, 0.92], ["La", 0.9626, 0.1294, 0.9998], ["O", 0.263, 0.3441, 0.7332], ["Ga", 0.5886, 0.8285, 0.3431], ["O", 0.7237, 0.1608, 0.3054], ["O", 0.7014, 0.4921, 0.3877], ["La", 0.1831, 0.0415, 0.5108], ["La", 0.1105, 0.5236, 0.3986], ["O", 0.7338, 0.7601, 0.0947], ["O", 0.312, 0.9253, 0.3816], ["O", 0.7988, 0.4077, 0.1512], ["O", 0.4508, 0.7322, 0.6949], ["La", 0.7202, 0.0213, 0.4674], ["Ga", 0.7426, 0.1633, 0.8407], ["O", 0.0086, 0.1152, 0.4587], ["O", 0.3111, 0.1882, 0.5057], ["Ga", 0.5766, 0.4591, 0.4676], ["O", 0.0257, 0.2771, 0.8216], ["La", 0.4345, 0.2253, 0.6446], ["Ga", 0.8283, 0.913, 0.7227], ["La", 0.4169, 0.1989, 0.9563], ["Ga", 0.1743, 0.448, 0.6613], ["Ga", 0.1699, 0.2308, 0.8036], ["Ga", 0.023, 0.8184, 0.9173], ["O", 0.6294, 0.068, 0.8823], ["O", 0.5855, 0.3694, 0.5982], ["O", 0.9475, 0.7345, 0.028], ["O", 0.4551, 0.5536, 0.8948], ["Ga", 0.7857, 0.3976, 0.9945], ["O", 0.4849, 0.5881, 0.499], ["O", 0.0501, 0.9222, 0.2846], ["La", 0.2029, 0.809, 0.2366], ["O", 0.4818, 0.3648, 0.389], ["O", 0.4909, 0.3091, 0.8118], ["O", 0.9328, 0.8124, 0.7911], ["O", 0.2356, 0.5988, 0.6189], ["Ga", 0.0211, 0.4303, 0.8822], ["O", 0.8084, 0.2349, 0.5174], ["O", 0.7381, 0.3013, 0.7485], ["O", 0.3377, 0.3728, 0.0531], ["O", 0.3947, 0.0658, 0.781], ["La", 0.9642, 0.2175, 0.6299], ["O", 0.9826, 0.6393, 0.5138], ["O", 0.4002, 0.1643, 0.2632], ["La", 0.8116, 0.6749, 0.4694], ["O", 0.8515, 0.0742, 0.7637], ["O", 0.0743, 0.399, 0.0217], ["O", 0.8386, 0.991, 0.0659], ["O", 0.7991, 0.2371, 0.9654], ["O", 0.3531, 0.8237, 0.9006]]}, "run_times": ["r²SCAN and HSE06 on the channel in our DFT code, 2 runs (3 to 12 atoms): 22 to 28 s each on 16 vCPUs (AMD EPYC, Intel Xeon).", "melt, quench and vibrations of the glass with PET-MAD, 6 runs (100 atoms): 925 to 2,149 s each on 4 vCPUs (AMD EPYC, Intel Xeon).", "r²SCAN relaxation of the glass in our DFT code, 6 runs (100 atoms): 144 to 600 s each on 16 vCPUs (AMD EPYC).", "levels of the glass in our DFT code, once with HSE06 and twice with dielectric-dependent PBE0, 6 runs (100 atoms): 343 to 1,923 s each on 16 vCPUs (AMD EPYC, Intel Xeon).", "melt and quench of the film with PET-MAD, 16 runs (122 atoms): 1,922 to 2,741 s each on 4 vCPUs (AMD EPYC).", "relaxation of the sheet on the film with PET-MAD and D3, 16 runs (158 atoms): 393 to 560 s each on 4 vCPUs (AMD EPYC).", "r²SCAN+rVV10 relaxation of the stack in our DFT code, 16 runs (158 atoms): 78 to 249 s each on 16 vCPUs (AMD EPYC, Intel Xeon)."]}